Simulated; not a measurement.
{"formula": "Hf2PdSb3", "space_group": "P-4m2", "property": "dilute substitutional solute", "of": {"solute": "Si"}, "method": {"name": "r²SCAN supercell, relaxed in a fixed cell and corrected for its strain", "program": "dft", "known_error": "In pure non-magnetic metals, plain r²SCAN missed 22 measured heats of solution by 0.13 eV on average and up to 0.5, 32 changes of volume by 0.6 Å³ and up to 3.8, with transition metals' the worst, and 18 bindings with a vacancy by 0.07 eV and up to 0.2, and all three heats at saturation were 0.3 to 0.7 eV too high; no compound was checked."}, "notes": ["One atom of Si took the place of one of Pd or Sb or Hf in a supercell of 48 atoms that repeats every 11.1 Å, and the atoms were relaxed in the fixed cell. Each of four unlike sites was calculated.", "An element's sites are numbered in the order in which the structure lists them.", "The values leave out spin–orbit coupling."], "caution": "Some of these results are doubtful; see the notes after them.", "values": {"replaces": "Pd", "heat_of_solution_from_its_element_eV": -1.24, "chemical_potential_of_the_replaced_atom_for_that_heat_from_its_element_eV": -1.09, "heat_of_solution_at_saturation_eV": -0.46, "change_of_volume_Å3_per_solute_atom": -2.6}, "structure": {"cell": {"a": 3.934, "c": 8.568}, "sites": [["Hf", "2g", 0, 0.5, 0.2622], ["Pd", "1a", 0, 0, 0], ["Sb", "1b", 0.5, 0.5, 0], ["Sb", "2g", 0, 0.5, 0.6209]], "relaxed_in": "r²SCAN", "starting_structure": "a calculated one from the Materials Project"}, "ground_state": {"method": "r²SCAN", "program": "dft", "energy_above_hull_meV_per_atom": 91, "magnetic_order": "none"}, "notes_on_the_results": {"notes": ["Its heat of solution on Pd is −1.24 eV, counted from Si (space group Fd-3m), so dissolving it gives off heat. By these energies the host lies above a mixture of other phases, and so can't grow in equilibrium. The conditions that those would set stand in for its growth, with a chemical potential, counted from the element at 0 K, of −1.09 eV for Pd. The heat would be 0.45 eV on Sb1, 0.89 eV on Sb2 and 1.44 eV on Hf. At saturation the heat on Pd is −0.46 eV, with chemical potentials, counted from the elements at 0 K, of −0.78 eV for Si and −1.09 eV for Pd, in equilibrium with solid HfSb from the Materials Project, solid Hf₅Sb₉ from the Materials Project, solid Hf₃Pd₄Sb₄ from OQMD and solid HfPdSi from the Materials Project. That heat depends on how stable solid Hf₃Pd₄Sb₄ really is, for which only a predicted structure was used. With little or no cost even then, it may dissolve far beyond the dilute limit, or form a compound that isn't listed. The host lies 91 meV per atom above its competing phases of other formulas, and is taken as level with them for the chemical potentials, which is a convention: setting them by the host and some of those phases could move a heat by many times that much.", "With the Si on Pd, relaxing moves the nearest atoms: 4 Sb by 0.02 Å outwards; 4 Hf by 0.08 Å inwards. The Si stays on the site, and as nearest neighbours has 4 Sb at 2.80 Å and 4 Hf at 2.90 Å. By the cell's stress and the host's bulk modulus, each atom of Si would shrink the crystal by 2.6 Å³, or 12% of a mean atom's volume. This state has no moments, and no run started with one on the solute.", "On Sb1 the Si would change the volume by −9.2 Å³, and has 4 Pd at 2.67 Å and 4 Hf at 2.87 Å. On Sb2 it would change the volume by −5.3 Å³, and has 5 Hf at 2.75 to 3.49 Å, 2 Pd at 3.41 Å and 6 Sb at 3.45 to 3.71 Å. On Hf it would change the volume by +4.6 Å³, ends 0.95 Å off the site, and has 2 Pd at 2.35 to 2.54 Å and 3 Sb at 2.60 to 2.78 Å.", "No site between the atoms was calculated. Each cell was relaxed again after the Si had been pushed 0.3 Å off its place, so that no symmetry could hold it. That lowered the cell's energy by 0.57 eV for the lone Si on Hf, and the results above are for that form. A lower form may still have been missed. Zero-point motion and the entropy of vibrations are left out."]}, "run_times": {"this_property": ["Choice of a supercell: 2 s on 16 vCPUs (AMD EPYC).", "r²SCAN single point, 3 runs (6 atoms, 1,024 k-points): 17 to 20 s each on 4 vCPUs (AMD EPYC), summing to 55 s.", "r²SCAN single point, 10 runs (48 atoms): from 49 s (16 k-points, spin-polarised) to 13 min (128 k-points) on 16 vCPUs, summing to 29 min.", "r²SCAN relaxation in a fixed cell, 13 runs (48 atoms, 16 k-points): from 22 s (4 steps) to 3.5 min (11 steps) on 16 vCPUs, summing to 18 min.", "Together these used 13 vCPU-hours.", "Its runs, timed or not, include those on the perfect crystal, but not any shared ones behind its elements' energies and its competing phases."]}}